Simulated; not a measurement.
{"material": "amorphous Zn₀.₆Zr₀.₄O₁.₄ on 4H-SiC", "family": "amorphous insulators on GaN and silicon carbide", "design": {"channel": "4H-SiC", "host": "Zn", "guest": "Zr", "share": 0.4, "nitrogen": 0}, "what": "one cell of amorphous Zn₀.₆Zr₀.₄O₁.₄", "formula": "Zn30Zr20O70", "method": "Quenched from the melt with the learned potential PET-MAD, which also gave the vibrations, and relaxed with its cell in r²SCAN (our DFT code). The gap with vibrations is from one snapshot, so its difference from the gap at rest is noisy. A gap is at Γ. It passes over one filled level for every 20 anions, and up to as many empty ones that are spread over fewer than ten atoms. The optical permittivity is from r²SCAN in VASP.", "check_against_measurements": {"summary": "Barriers for holes were compared with 18 photoemission values from three groups, mostly of simple oxides on GaN. A change of insulator within one group's values was 0.63 eV off, against 1.03 eV for predicting no change, but among the metal oxides alone it was hardly better than predicting no change. Barriers for electrons failed the same check (1.6 eV off, no better than no change), and oxynitrides, the interface's own dipole and the other properties are unchecked.", "properties": {"barrier for holes": {"bar": "missed, with an error in a change of 0.63 eV, where 0.5 was allowed and predicting no change gives 1.03", "least_change_taken_as_resolved": "0.65 eV"}}, "failed": {"barrier for electrons": "an error in a change of 1.63 eV, against a bar of 0.50 and 1.60 for predicting no change"}}, "known_limit": "Against 12 measured cases on GaN and SiC, ten of this method's conduction edges were within about 0.8 eV, as often high as low. MgO's was about 3 eV too low, and that of an oxide of Al and Ti 1.5 eV too high. So a change in the barrier for electrons between insulators was no better than predicting none.", "caveats": ["By our own rule, a cell is partly crystallised if its cations' strongest Bragg peak is over half a perfect crystal's. Glassy ones have 0.15 to 0.4 of it, and some lie between.", "The hybrid's gaps of these glasses can miss those of real films by about 2 eV either way. Silica's is 9.9 eV against a measured 8.9 (Afanas'ev and Stesmans, 2000), and MgO's barriers on GaN are 2.3 eV for holes and 0.1 for electrons, against a measured 1.2 and 2.8 (Supardan and colleagues, 2019)."], "quench_ps": 15.0, "partly_crystallised": false, "density_g_cm3": 5.36, "optical_permittivity_zz": 4.147, "gap_ev": {"r2scan": 2.801, "hse06": 4.0, "dielectric_dependent_pbe0": 4.653, "dielectric_dependent_pbe0_with_vibrations": 4.537}, "cations": {"Zn": {"anions_around": 4.133, "median_bond_angstrom": 1.982}, "Zr": {"anions_around": 6.4, "median_bond_angstrom": 2.131}}, "largest_force_left_ev_angstrom": 0.053, "structure_from_learned_potential": {"lattice_angstrom": [[11.537, 0.0, 0.0], [0.0, 11.537, 0.0], [0.0, 0.0, 11.537]], "sites_fractional": [["O", 0.969, 0.8151, 0.748], ["O", 0.9324, 0.6714, 0.4534], ["O", 0.4068, 0.9782, 0.1558], ["O", 0.8498, 0.4419, 0.0593], ["Zn", 0.483, 0.7216, 0.5929], ["O", 0.261, 0.1547, 0.9333], ["Zn", 0.5681, 0.3899, 0.3659], ["O", 0.1973, 0.1411, 0.3833], ["Zn", 0.3813, 0.4187, 0.6013], ["O", 0.6487, 0.1082, 0.2007], ["O", 0.1579, 0.1915, 0.1708], ["O", 0.8791, 0.8848, 0.5196], ["Zn", 0.7936, 0.7978, 0.0232], ["O", 0.7203, 0.7262, 0.3702], ["Zn", 0.6829, 0.1028, 0.895], ["O", 0.6627, 0.7543, 0.9296], ["Zn", 0.8882, 0.9834, 0.9268], ["Zn", 0.871, 0.5109, 0.7826], ["Zn", 0.4179, 0.1144, 0.9359], ["Zn", 0.5993, 0.8688, 0.8338], ["Zr", 0.8545, 0.307, 0.4045], ["Zr", 0.84, 0.062, 0.2114], ["Zr", 0.101, 0.1207, 0.9909], ["Zn", 0.7358, 0.3363, 0.8718], ["O", 0.477, 0.2843, 0.9678], ["Zn", 0.3746, 0.5913, 0.412], ["Zr", 0.2645, 0.0564, 0.2327], ["O", 0.5665, 0.8017, 0.1781], ["Zn", 0.6912, 0.2806, 0.1425], ["O", 0.5452, 0.0083, 0.951], ["O", 0.1927, 0.8063, 0.6166], ["Zn", 0.9046, 0.2832, 0.0507], ["O", 0.5499, 0.3267, 0.21], ["O", 0.5855, 0.5274, 0.0794], ["Zr", 0.7718, 0.575, 0.4787], ["O", 0.4151, 0.4185, 0.4172], ["Zr", 0.9641, 0.2094, 0.7075], ["Zn", 0.2681, 0.8682, 0.4859], ["O", 0.5392, 0.14, 0.5323], ["O", 0.5427, 0.3719, 0.6417], ["O", 0.4171, 0.1355, 0.7587], ["O", 0.3238, 0.009, 0.5634], ["Zr", 0.0548, 0.551, 0.3664], ["Zn", 0.0598, 0.204, 0.3111], ["O", 0.7451, 0.226, 0.9928], ["O", 0.7571, 0.9546, 0.0729], ["O", 0.6187, 0.9192, 0.5899], ["O", 0.1113, 0.366, 0.3518], ["O", 0.3912, 0.1809, 0.2958], ["O", 0.7496, 0.9656, 0.8176], ["O", 0.891, 0.4707, 0.3638], ["Zn", 0.4928, 0.297, 0.7954], ["Zr", 0.6282, 0.6345, 0.218], ["O", 0.7631, 0.9451, 0.3229], ["O", 0.4551, 0.8436, 0.7312], ["O", 0.647, 0.2142, 0.7714], ["O", 0.9665, 0.8388, 0.001], ["O", 0.2232, 0.5921, 0.3301], ["O", 0.1643, 0.984, 0.0993], ["Zr", 0.8805, 0.8103, 0.3476], ["Zr", 0.404, 0.8154, 0.2672], ["Zn", 0.1132, 0.3723, 0.5728], ["Zr", 0.6671, 0.2495, 0.5974], ["O", 0.8129, 0.1312, 0.6101], ["Zr", 0.9379, 0.5785, 0.0817], ["O", 0.2009, 0.6434, 0.7953], ["Zn", 0.6294, 0.5139, 0.678], ["O", 0.924, 0.1291, 0.366], ["O", 0.0067, 0.7012, 0.2478], ["O", 0.8417, 0.2549, 0.2204], ["O", 0.1134, 0.6754, 0.0398], ["O", 0.0614, 0.2925, 0.9903], ["O", 0.6779, 0.2458, 0.4029], ["O", 0.3462, 0.3911, 0.7739], ["Zr", 0.2819, 0.314, 0.3585], ["O", 0.2663, 0.765, 0.1622], ["Zn", 0.2897, 0.5204, 0.8532], ["Zn", 0.2035, 0.6367, 0.618], ["Zn", 0.6445, 0.8747, 0.4301], ["Zr", 0.0648, 0.7365, 0.8722], ["O", 0.5214, 0.9598, 0.3453], ["O", 0.1722, 0.8826, 0.8538], ["O", 0.0805, 0.5005, 0.1684], ["Zn", 0.6508, 0.596, 0.9445], ["Zr", 0.4543, 0.4049, 0.0845], ["O", 0.6626, 0.5171, 0.3386], ["Zn", 0.1461, 0.3529, 0.1202], ["O", 0.8769, 0.3417, 0.7766], ["Zn", 0.2089, 0.1334, 0.5516], ["O", 0.3646, 0.5902, 0.5888], ["O", 0.0661, 0.0636, 0.6112], ["O", 0.4436, 0.632, 0.2505], ["Zn", 0.0896, 0.9322, 0.7087], ["Zr", 0.4685, 0.0174, 0.6428], ["O", 0.9388, 0.6064, 0.9037], ["Zn", 0.9207, 0.7382, 0.6144], ["O", 0.7915, 0.6728, 0.1378], ["O", 0.9956, 0.0885, 0.8423], ["Zr", 0.2434, 0.5918, 0.1511], ["O", 0.2487, 0.9112, 0.3259], ["O", 0.7542, 0.3956, 0.5375], ["Zr", 0.5466, 0.1297, 0.3485], ["O", 0.9702, 0.9247, 0.2422], ["Zn", 0.2934, 0.8164, 0.7639], ["O", 0.9713, 0.2843, 0.5349], ["O", 0.6867, 0.4889, 0.8292], ["O", 0.1054, 0.5326, 0.5356], ["Zn", 0.9415, 0.0404, 0.5022], ["O", 0.619, 0.6287, 0.5655], ["Zn", 0.7691, 0.9662, 0.649], ["Zn", 0.2593, 0.2475, 0.7944], ["O", 0.8387, 0.5943, 0.6443], ["O", 0.3392, 0.5314, 0.0107], ["O", 0.4107, 0.7723, 0.4413], ["Zr", 0.0893, 0.832, 0.1416], ["O", 0.1188, 0.2818, 0.7201], ["O", 0.3039, 0.4006, 0.1883], ["O", 0.268, 0.2976, 0.539], ["O", 0.9397, 0.0923, 0.0696], ["Zr", 0.5852, 0.964, 0.1199]]}, "structure_after_r2scan": {"lattice_angstrom": [[11.549, 0.14, -0.093], [0.14, 11.509, -0.407], [-0.093, -0.407, 11.452]], "sites_fractional": [["O", 0.9683, 0.8204, 0.7541], ["O", 0.9331, 0.6739, 0.4532], ["O", 0.4222, 0.9646, 0.1698], ["O", 0.8595, 0.4346, 0.0343], ["Zn", 0.4732, 0.7198, 0.5948], ["O", 0.2573, 0.153, 0.9256], ["Zn", 0.5723, 0.3833, 0.3672], ["O", 0.2011, 0.1424, 0.3794], ["Zn", 0.3787, 0.4196, 0.6012], ["O", 0.638, 0.0868, 0.1924], ["O", 0.1757, 0.1834, 0.1669], ["O", 0.8926, 0.893, 0.5257], ["Zn", 0.8053, 0.7883, 0.0157], ["O", 0.7232, 0.7263, 0.3726], ["Zn", 0.6769, 0.1112, 0.8819], ["O", 0.6399, 0.783, 0.9411], ["Zn", 0.8856, 0.9871, 0.9341], ["Zn", 0.8634, 0.5183, 0.7767], ["Zn", 0.4176, 0.1192, 0.9223], ["Zn", 0.6097, 0.8719, 0.8031], ["Zr", 0.8512, 0.3074, 0.4048], ["Zr", 0.8358, 0.0551, 0.215], ["Zr", 0.1094, 0.0936, 0.9846], ["Zn", 0.7482, 0.3628, 0.8995], ["O", 0.4757, 0.2826, 0.9604], ["Zn", 0.3728, 0.5864, 0.4124], ["Zr", 0.2721, 0.048, 0.2362], ["O", 0.5702, 0.792, 0.1826], ["Zn", 0.6739, 0.253, 0.1387], ["O", 0.544, 0.0116, 0.9355], ["O", 0.1813, 0.8149, 0.6175], ["Zn", 0.904, 0.2694, 0.0601], ["O", 0.5458, 0.3322, 0.2034], ["O", 0.5872, 0.5275, 0.0676], ["Zr", 0.7707, 0.5786, 0.4796], ["O", 0.4156, 0.4174, 0.4137], ["Zr", 0.9674, 0.2178, 0.715], ["Zn", 0.2514, 0.8681, 0.483], ["O", 0.5522, 0.1328, 0.5367], ["O", 0.541, 0.3754, 0.6388], ["O", 0.4144, 0.1411, 0.749], ["O", 0.3185, 0.0103, 0.5542], ["Zr", 0.0534, 0.5471, 0.3644], ["Zn", 0.0641, 0.2011, 0.3004], ["O", 0.7445, 0.2264, 0.9898], ["O", 0.7617, 0.941, 0.0809], ["O", 0.6297, 0.9145, 0.6176], ["O", 0.1123, 0.3637, 0.3428], ["O", 0.402, 0.1732, 0.3045], ["O", 0.7583, 0.9686, 0.8213], ["O", 0.8921, 0.4669, 0.3671], ["Zn", 0.493, 0.3023, 0.7891], ["Zr", 0.6327, 0.6253, 0.2175], ["O", 0.7599, 0.9557, 0.3424], ["O", 0.4444, 0.8514, 0.7216], ["O", 0.6469, 0.2236, 0.7695], ["O", 0.9724, 0.8441, 0.0103], ["O", 0.2205, 0.588, 0.3307], ["O", 0.1709, 0.9695, 0.1012], ["Zr", 0.8803, 0.8131, 0.3548], ["Zr", 0.4118, 0.8056, 0.274], ["Zn", 0.1088, 0.3778, 0.5749], ["Zr", 0.6725, 0.2519, 0.6005], ["O", 0.8199, 0.134, 0.6127], ["Zr", 0.9414, 0.5758, 0.0727], ["O", 0.2066, 0.6617, 0.7995], ["Zn", 0.626, 0.5167, 0.6753], ["O", 0.9312, 0.1345, 0.3621], ["O", 0.0023, 0.6966, 0.2491], ["O", 0.8278, 0.2471, 0.2199], ["O", 0.1125, 0.6737, 0.0434], ["O", 0.0564, 0.2677, 0.9898], ["O", 0.6761, 0.2363, 0.4018], ["O", 0.3447, 0.395, 0.7746], ["Zr", 0.2856, 0.3126, 0.3515], ["O", 0.2744, 0.752, 0.167], ["Zn", 0.294, 0.5354, 0.8497], ["Zn", 0.2023, 0.6447, 0.6191], ["Zn", 0.6501, 0.8711, 0.4488], ["Zr", 0.0647, 0.7482, 0.8784], ["O", 0.5113, 0.9429, 0.3849], ["O", 0.1646, 0.9054, 0.8634], ["O", 0.078, 0.4928, 0.1594], ["Zn", 0.6348, 0.62, 0.9452], ["Zr", 0.4557, 0.4082, 0.0804], ["O", 0.6665, 0.5104, 0.3359], ["Zn", 0.1514, 0.3399, 0.1087], ["O", 0.8665, 0.3495, 0.775], ["Zn", 0.2096, 0.1415, 0.5493], ["O", 0.3615, 0.5904, 0.5952], ["O", 0.0714, 0.0737, 0.6108], ["O", 0.4548, 0.6234, 0.2559], ["Zn", 0.076, 0.9463, 0.7132], ["Zr", 0.4663, 0.0176, 0.6316], ["O", 0.9377, 0.6187, 0.8995], ["Zn", 0.9365, 0.7366, 0.6144], ["O", 0.789, 0.6659, 0.1238], ["O", 0.9927, 0.0829, 0.836], ["Zr", 0.2376, 0.5822, 0.15], ["O", 0.2322, 0.9051, 0.3194], ["O", 0.7481, 0.4014, 0.5358], ["Zr", 0.5533, 0.1042, 0.351], ["O", 0.9675, 0.9221, 0.2536], ["Zn", 0.286, 0.8377, 0.7655], ["O", 0.9672, 0.2896, 0.54], ["O", 0.6856, 0.5062, 0.8307], ["O", 0.1032, 0.5364, 0.5358], ["Zn", 0.9455, 0.0514, 0.4986], ["O", 0.6163, 0.6322, 0.5672], ["Zn", 0.7868, 0.9725, 0.6543], ["Zn", 0.2548, 0.259, 0.8026], ["O", 0.8414, 0.6034, 0.6433], ["O", 0.3389, 0.5325, 0.0102], ["O", 0.3927, 0.7639, 0.4447], ["Zr", 0.0977, 0.8287, 0.1616], ["O", 0.1162, 0.2994, 0.7256], ["O", 0.3031, 0.3978, 0.1804], ["O", 0.2645, 0.3056, 0.5333], ["O", 0.9447, 0.084, 0.0766], ["Zr", 0.585, 0.9351, 0.0874]]}, "run_times": ["r²SCAN and HSE06 on the channel's crystal in our DFT code (8 atoms): 8 s on 16 vCPUs (Intel Xeon).", "melt, quench and vibrations of the glass with PET-MAD, 6 runs (120 atoms): 1,782 to 2,508 s each on 4 vCPUs (AMD EPYC).", "r²SCAN relaxation of the glass in our DFT code, 6 runs (120 atoms): 256 to 1,045 s each on 16 vCPUs (Intel Xeon).", "levels of the glass in our DFT code, once with HSE06 and twice with dielectric-dependent PBE0, 6 runs (120 atoms): 547 to 1,359 s each on 16 vCPUs (Intel Xeon).", "melt and quench of the insulator on the channel with PET-MAD, 10 runs (288 atoms): 636 to 2,735 s each on 16 vCPUs (AMD EPYC, Intel Xeon).", "r²SCAN relaxation of the stack in our DFT code, 10 runs (384 atoms): 266 to 591 s each on 16 vCPUs (Intel Xeon)."]}